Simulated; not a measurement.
{"formula": "BiMn2PtO8", "space_group": "Cmmm", "property": "orbital make-up of the electronic states", "method": {"name": "r²SCAN+U (U = 1.7 eV on Mn), with Löwdin's projections of the states", "program": "our DFT code", "known_error": "In our tests on eleven compounds of Cr to Ni, VASP's U, which acts on other orbitals than our DFT code's, gave the d states 1 to 9 points more of the valence edge, in one made the lowest empty state another band's, and moved the d states' centre up by up to 0.4 eV and the anion's p down by up to 0.6 in the five where those were compared, while another choice of orbitals often changes a share by 10 to 60% of itself."}, "notes": ["Our DFT code projects the states on free atoms' orbitals, made orthogonal by Löwdin's method, and our own script averages over energy, so counts and shares are approximate.", "A shell's centre is the mean energy of the middle 80% of its filled states, over all its element's atoms, and its marks are the means around their 10% and 90% points. Its count includes its share of the bonds, so a formally empty shell has one too.", "What a shell has below the lowest energy that is counted, as in the 2s bands of N, O and F, is left out, so its count can be short.", "Energies are from the Fermi level, and states are counted down to −12 eV, or −17 for Bi 6s. A shell may have gaps between its marks, so its centre is a mean and needn't be a level. Weight in a distant band can pull a mark far out, and the centre too.", "The U lowers the filled states of the shell that it acts on and raises the empty ones, so these figures depend on its size.", "Densities of states are of both spins, and are converged to about 5%, except beside narrow peaks and in dips. Those at the Fermi level are averaged over about 0.1 eV, so beside a steep edge they take in its tail.", "The rest of the states lies in shells that aren't named, such as most elements' outer s, or in no orbital, as between the atoms. Most metals' empty p shells aren't projected on, so their neighbours' counts and shares take in part of that weight.", "These states are calculated without spin–orbit coupling, which would split Bi 6p and Pt 5d.", "The remaining notes are on the crystal's structure and ground state.", "r²SCAN+U can choose the wrong magnetic order, or give one to a crystal that really has none."], "caution": "The crystal's structure or ground state is in some doubt; see the notes after the results.", "structure": {"cell": {"a": 6.446, "b": 6.486, "c": 6.327}, "sites": [["Bi", "2a", 0, 0, 0], ["Mn", "4l", 0, 0.5, 0.2607], ["Pt", "2d", 0, 0, 0.5], ["O", "4i", 0, 0.3221, 0], ["O", "4j", 0, 0.3106, 0.5], ["O", "8o", 0.2035, 0, 0.2632]], "relaxed_in": "r²SCAN+U (U = 1.7 eV on Mn)", "starting_structure": "a calculated one from the Alexandria database"}, "values": {"filled_shells": {"Bi 6s": {"electrons_per_atom": 1.1, "centre_eV": -10.12, "lower_mark_eV": -11.0, "upper_mark_eV": -3.9}, "Bi 6p": {"electrons_per_atom": 1.0, "centre_eV": -5.85, "lower_mark_eV": -7.8, "upper_mark_eV": -2.9}, "Mn 3d": {"electrons_per_atom": 4.8, "centre_eV": -4.73, "lower_mark_eV": -6.9, "upper_mark_eV": -2.0}, "Pt 5d": {"electrons_per_atom": 7.5, "centre_eV": -4.6, "lower_mark_eV": -7.7, "upper_mark_eV": -1.0}, "O 2p": {"electrons_per_atom": 4.9, "centre_eV": -4.19, "lower_mark_eV": -7.3, "upper_mark_eV": -1.6}}, "states_at_the_fermi_level_per_eV_per_atom": 0.091, "mean_states_per_eV_per_atom_in_ranges_from_the_fermi_level": {"−1.5 to 0 eV": 0.28, "−0.3 to 0 eV": 0.086, "0 to 0.3 eV": 0.11, "0 to 1.5 eV": 0.24}, "shares_at_the_fermi_level_percent": {"Mn 3d": 43, "O 2p": 40, "Pt 5d": 5, "Bi 6s": 3, "Bi 6p": 1, "the rest": 9}, "states_at_the_fermi_level_per_eV_per_atom_of_its_element": {"Bi 6s": 0.028, "Bi 6p": 0.013, "Mn 3d": 0.24, "Pt 5d": 0.05, "O 2p": 0.055}}, "ground_state": {"method": "r²SCAN+U", "program": "our DFT code", "energy_above_hull_meV_per_atom": 93, "magnetic_order": "ferromagnetic"}, "notes_on_the_results": {"notes": ["Within 1.5 eV of the Fermi level the density of states, per eV and atom and averaged over about 0.1 eV, is highest (0.48) at −1.05 eV. Within 1.5 eV of the Fermi level it is lowest (0.084) at −0.10 eV.", "The remaining notes are on the crystal's structure and ground state.", "The electrons with a U may settle in several states, and this is the lowest that a search found in this cell.", "The crystal comes out as a metal with its U, which suits insulators: a U favours moments, and an order of charges or orbitals that would open a gap can be missed."]}, "run_times": {"this_property": ["Our DFT code, r²SCAN+U single point with density of states (12 atoms, 384 k-points, 2,156-point k-mesh for the density of states, spin-polarised): 51 s on 16 vCPUs (AMD EPYC)."]}}